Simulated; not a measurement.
{"title": "Dissociative adsorption, on bare Pt(111): SiH₄ dissociates at its bond to H", "sort": "dissociative adsorption", "process": "Steps of this sort occur in chemical vapour and atomic layer deposition. These molecules and this surface are one of many combinations that were calculated for comparison, and need not be a working process.", "equation": "SiH₄ → SiH₃* + H*", "notation": "A star marks what is bound to the surface.", "surface": "bare Pt(111)", "molecules": ["SiH₄, silane"], "series": [{"series": "on several surfaces: SiH₄ dissociates at its bond to H", "what_changes": "the surface", "here": "bare Pt(111)"}, {"series": "on bare Pt(111): MH₄ dissociates at its bond to H", "what_changes": "the central atom M", "here": "Si"}, {"series": "on bare Pt(111): SiL₄ dissociates at its bond to L", "what_changes": "the ligand L", "here": "H"}, {"series": "on bare Pt(111): a precursor of Si dissociates at its bond to H", "what_changes": "the rest of the precursor", "here": "SiH₄"}, {"series": "on bare Pt(111): SiH₄ loses one H after another, the first as it arrives from the gas", "what_changes": "the number of ligands already lost", "here": 0}], "method": {"slab": "The slab was cut from the bulk crystal, with 4 atomic layers. The lowest 2 are held at the bulk's places. The cell has r²SCAN+rVV10's own lattice constants. For this record DFT relaxed all but the 32 held atoms of the slab's 64 (Pt₆₄), in a periodic cell of 11.10 by 11.10 Å at 120° (1.07 nm²) that is 25 Å high.", "dft": "Plane-wave PAW DFT in our DFT code, with a cutoff of 570 eV (around which the plane waves fade out), a 3×3 mesh of k-points centred on Γ, Gaussian smearing of 0.2 eV and a dipole correction. Each gas is one molecule in a box, at the same cutoff. Structures were converged on r²SCAN+rVV10's own forces, to 0.03 eV/Å unless a doubt says otherwise, by our optimiser, in which a learned potential only chooses the next point. Each energy is then a single point with a search for lower electronic states, magnetic ones included. The values in rev-vdW-DF2 and RPBE are such single points on r²SCAN+rVV10's structures, and not those methods' own minima or saddles. RPBE has no dispersion term, so can put a state that dispersion binds, as it does a large adsorbed molecule, far too high.", "search": "Paths were searched with the potential PET-MAD (PET-MAD-S 1.6, learned from r²SCAN without spin), with D3(BJ) added. From 6 choices of reacting atoms it relaxed 160 poses with the bonds half made, tried to climb from 30 of them to saddles, and drove the bonds from 20 other starts, and found 20 paths, repeats included. The choices were of these sorts: over one Pt atom; with the molecule's Si brought to a Pt atom bonded to nine Pt, and its H to a Pt atom bonded to nine Pt; with only the ligand brought to a Pt atom bonded to nine Pt. A second learned potential made 80 further searches for saddles and relaxed 200 poses of the adsorbed gas. One of the lowest paths was then tried in DFT. A lower path, or another reaction altogether, may exist. Any barrier between the gas and the path's start wasn't searched for in DFT.", "zero_point_terms": "They are harmonic, from the vibrations of 7 atoms at and around the reacting bonds, with all the others held. Each is for r²SCAN+rVV10's own states, and needn't suit a method whose value is between others."}, "known_errors": ["This sort of step missed our check against measurements. Against 10 barriers from the gas to the dissociation of H₂, CH₄ and NH₃ on elemental metals, derived from experiments, r²SCAN+rVV10 was off by 0.34 eV on average (55% of their mean size), and too low in 9. Of 24 differences over 0.3 eV between those cases, r²SCAN+rVV10 had the right sign in 24, and was off by 0.26 eV (35%) on average. Most of the references are for a rigid face, where ours relaxes. That of H₂ on Ru is on the way in from the gas, where ours is a later saddle. No precursor was checked.", "In 97 random steps of this kind, searched with one potential, a second search with twice the tries found a path more than 0.1 eV lower, or one with no barrier, in 16, where barriers averaged 0.9 eV. Three slower ones hadn't ended, and neither search can find a mechanism that wasn't among its routes.", "On our structures, mostly of non-metals, VASP's single points repeated 133 of r²SCAN+rVV10's barriers to 0.008 eV on average (1% of their mean size), and 159 reaction energies to 0.012 eV (1%). A finer k-mesh moved such values by under 0.01 eV on average (under 1%), and by 0.17 eV at most.", "Energies are electronic ones, extrapolated to no smearing, with no zero-point, thermal or entropy terms and no spin–orbit coupling. They hold for this slab and coverage, and the slab's size wasn't varied for this case."], "doubts": ["Some of these results are doubtful; see the notes after them."], "reacting_bonds": {"site_and_mechanism": "with the molecule's Si brought to a Pt atom bonded to nine Pt, and its H to a Pt atom bonded to nine Pt", "bonds_to_break": ["Si65–H66"], "pairs_that_the_search_drew_together": ["Si65–Pt60", "H66–Pt57"]}, "outcome": "No barrier was found along this path. DFT followed it downhill to the reacted state. It starts 0.24 eV below the reactants apart, with the gas's nearest atom 3.2 Å from one of the surface's.", "values": [{"quantity": "barrier from the path's start to its end", "definition": "No saddle was found, in r²SCAN+rVV10. The other methods didn't test that.", "eV": {"r²SCAN+rVV10": 0.0}}, {"quantity": "reaction energy, with further reactions", "definition": "The energy of the path's end less that of the reactants apart. It's negative where the step releases energy. The product is the minimum in which this path ends, and may not be the lowest. It isn't that of the equation as written, since other bonds have changed too (in the path's end, Pt56–Si65, Pt57–Si65, Pt59–H68, Pt60–H68 and Pt64–H68 formed, and Si65–H68 parted).", "eV": {"r²SCAN+rVV10": -3.01, "rev-vdW-DF2": -2.53, "RPBE": -1.79}, "agreement": "The slab's 2 methods with dispersion agree on the sign, and span 0.48 eV, or 16% of r²SCAN+rVV10's value. RPBE, without dispersion, has the same sign as r²SCAN+rVV10.", "zero_point_term_to_add_eV": {"r²SCAN+rVV10": -0.09}}, {"quantity": "reaction energy to the lowest product found", "definition": "The same equation's energy, to the lowest product of a separate search over sites and conformers, which a learned potential proposed and DFT relaxed. No path to that product was calculated. This case's series take this value. Its route or site, before it relaxed: with only the ligand brought to a Pt atom bonded to nine Pt. In it Si65 is bonded to H68, H66, H69 and Pt64; H67 is bonded to Pt57, Pt61 and Pt60.", "eV": {"r²SCAN+rVV10": -1.98, "rev-vdW-DF2": -1.66, "RPBE": -1.03}, "agreement": "The slab's 2 methods with dispersion agree on the sign, and span 0.32 eV, or 16% of r²SCAN+rVV10's value. RPBE, without dispersion, has the same sign as r²SCAN+rVV10."}], "states": {"about": "All of these are r²SCAN+rVV10's, unless a key names another method. An atom's number is its place in the cell, and a bonded neighbour is any atom within about 1.3 times the sum of the covalent radii, which at a saddle can be a mere contact. Energies count from the surface before the step, with any arriving gas far away. Stiff vibrations are the harmonic ones above 1300 cm⁻¹, of the atoms around the reacting bonds alone. Where a molecule has no bound empty level, its LUMO is a state of its box. A d band's centre is taken from 10 eV below the Fermi level to 5 eV above. The dipole is the whole cell's, and is positive where its positive end is on top.", "in_order": [{"state": "the surface before the step", "is": "a minimum", "bonded_neighbours_Å": {"Pt57": "9 Pt at 2.78 to 2.79", "Pt60": "9 Pt at 2.77 to 2.79"}, "bader_charges_e": {"Pt57": -0.05, "Pt60": -0.05}, "work_function_eV": 5.82, "d_band_centres_from_the_fermi_level_eV": {"Pt57": -2.42, "Pt60": -2.43}, "dipole_e_Å": 0.0}, {"state": "the arriving gas", "is": "a molecule of SiH₄", "lengths_Å": {"Si65–H66": 1.48}, "stiff_vibrations_per_cm": [2238, 2242, 2243, 2243], "bonded_neighbours_Å": {"Si65": "H69 1.48, H67 1.48, H68 1.48, H66 1.48", "H66": "Si65 1.48"}, "bader_charges_e": {"Si65": 2.77, "H66": -0.69}, "homo_lumo_gap_eV": {"r²SCAN+rVV10": 8.81}}, {"state": "the path's start", "is": "no minimum, but the point from which DFT's free relaxation began, as the potential's search placed it", "energy_eV": -0.24, "lengths_Å": {"Si65–H66": 1.49, "Si65–Pt60": 4.13, "H66–Pt57": 3.2}}, {"state": "the path's end", "is": "a minimum", "energy_eV": -3.01, "lengths_Å": {"Si65–H66": 3.19, "Si65–Pt60": 2.31, "H66–Pt57": 1.85}, "stiff_vibrations_per_cm": [2165, 2174], "bonded_neighbours_Å": {"Pt57": "H66 1.85, Si65 2.31, 9 Pt at 2.79 to 2.91", "Pt60": "H68 1.85, Si65 2.31, 9 Pt at 2.79 to 2.91", "Si65": "H67 1.49, H69 1.49, Pt57 2.31, Pt60 2.31, Pt56 3.00", "H66": "Pt58 1.85, Pt57 1.85, Pt62 1.86"}, "bader_charges_e": {"Pt57": -0.49, "Pt60": -0.49, "Si65": 2.49, "H66": -0.06, "sum over the atoms from the gas": 1.04}, "work_function_eV": 5.48, "dipole_e_Å": 0.18, "other_bonds_since_the_reactants": "Pt56–Si65, Pt57–Si65, Pt58–H66, Pt59–H68, Pt60–H68, Pt62–H66 and Pt64–H68 formed, and Si65–H68 parted"}]}, "structures": {"about": "Positions in Å of the reacting groups and the atoms that hold them, with the vacuum along +z. The slab is periodic in its plane, so two bonded atoms may be printed a cell apart. The minima and saddles are r²SCAN+rVV10's.", "the path's start": "Pt56 4.17 4.01 12.80; Pt57 5.55 6.41 12.80; Pt58 4.16 8.81 12.78; Pt59 8.32 1.61 12.79; Pt60 6.94 4.01 12.80; Pt62 6.94 8.82 12.78; Pt64 9.71 4.01 12.79; Si65 6.20 4.66 16.81; H66 6.43 5.72 15.80; H67 6.35 5.24 18.17; H68 7.20 3.58 16.63; H69 4.83 4.11 16.66", "the path's end": "Pt56 4.13 3.99 12.80; Pt57 5.52 6.40 12.96; Pt58 4.12 8.83 12.84; Pt59 8.32 1.56 12.84; Pt60 6.91 3.98 12.96; Pt62 6.98 8.85 12.84; Pt64 9.77 4.02 12.84; Si65 6.08 5.11 14.79; H66 5.55 8.08 13.74; H67 7.08 5.69 15.73; H68 8.39 3.17 13.74; H69 5.00 4.49 15.61"}, "notes_on_the_results": {"doubts": ["The program warned of the electronic state or energy of the lowest product (unconfirmed nonmagnetic state).", "By the path's end, Pt56–Si65, Pt57–Si65, Pt59–H68, Pt60–H68 and Pt64–H68 formed, and Si65–H68 parted too. The equation doesn't show that, and the energies include it.", "The program warned of the electronic state or energy of the surface before the step (unconfirmed nonmagnetic state).", "The program warned of the electronic state or energy of the path's start (unconfirmed nonmagnetic state).", "The program warned of the electronic state or energy of the path's end (unconfirmed nonmagnetic state)."]}, "run_times": ["search for the step's paths with the learned potential PET-MAD and D3(BJ) (69 atoms): 1,558 s on 16 vCPUs (AMD EPYC).", "first guesses at the step's saddles with the learned potential PET-MAD and D3(BJ) (69 atoms): 287 s on 16 vCPUs (AMD EPYC).", "searches for saddles and their ends with a learned potential, and not DFT, 2 runs (69 atoms): 17 s each on one shared H100.", "relaxations with a learned potential, and not DFT, 2 runs (69 atoms): 37 to 39 s each on one shared H100.", "checks of the proposed structures with the learned potential PET-MAD and D3(BJ), 2 runs (69 atoms): 21 to 57 s each on 8 vCPUs (AMD EPYC).", "r²SCAN+rVV10 relaxation in our DFT code, with the learned potential PET-MAD choosing the steps, 2 runs (64 to 69 atoms): 84 to 265 s each on 16 vCPUs (AMD EPYC, Intel Xeon).", "r²SCAN+rVV10 single point in our DFT code, with a search for lower electronic states, 4 runs (64 to 69 atoms): 1,506 to 3,638 s each on 16 vCPUs (AMD EPYC, Intel Xeon).", "r²SCAN+rVV10 relaxation of a molecule in our DFT code, with the learned potential PET-MAD choosing the steps (5 atoms): 14 s on 8 vCPUs (AMD EPYC).", "r²SCAN+rVV10 single point of a molecule in our DFT code, with a search for lower electronic states (5 atoms): 24 s on 8 vCPUs (AMD EPYC).", "r²SCAN+rVV10 search for saddles and their ends in our DFT code, with the learned potential PET-MAD choosing the steps (69 atoms): 1,254 s on 16 vCPUs (AMD EPYC).", "search for the lowest product with the learned potential PET-MAD and D3(BJ) (69 atoms): 168 s on 16 vCPUs (AMD EPYC).", "rev-vdW-DF2 single point in our DFT code, with a search for lower electronic states, 3 runs (64 to 69 atoms): 333 to 1,027 s each on 16 vCPUs (AMD EPYC, Intel Xeon).", "RPBE single point in our DFT code, with a search for lower electronic states, 3 runs (64 to 69 atoms): 292 to 704 s each on 16 vCPUs (AMD EPYC, Intel Xeon).", "rev-vdW-DF2 single point of a molecule in our DFT code, with a search for lower electronic states (5 atoms): 16 s on 8 vCPUs (AMD EPYC).", "RPBE single point of a molecule in our DFT code, with a search for lower electronic states (5 atoms): 6 s on 8 vCPUs (AMD EPYC).", "r²SCAN+rVV10 force constants by finite differences in our DFT code, 2 runs (64 to 69 atoms): 392 to 1,862 s each on 16 vCPUs (AMD EPYC, Intel Xeon).", "r²SCAN+rVV10 force constants by finite differences in our DFT code (5 atoms): 113 s on 8 vCPUs (AMD EPYC)."]}